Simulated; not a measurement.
{"formula": "Y3Co8Al", "space_group": "R3m", "property": "plasma frequency and Fermi velocity", "method": {"name": "r²SCAN", "program": "The DFT code and BoltzTraP2 26.3.1", "known_error": "In our tests on 28 metals, its plasma frequencies missed the measured ones by 13% in the median and were mostly too high, most of all in the magnets Fe and FeSn, at 1.7 and 2.6 times the measured."}, "notes": ["BoltzTraP2 interpolated the bands from 826 irreducible k-points. The sums over the Fermi surface are at 300 K, without spin–orbit coupling. The plasma frequency is Drude's, unscreened. All electrons are taken to have one mean free path λ, which isn't calculated. Correlations that make electrons heavier are left out.", "These are the figures of the magnetic order that is given, and can change much with that order.", "The remaining notes are on the crystal's structure and ground state.", "r²SCAN puts the magnetic metals Cr, Fe and Co too low in energy beside many of their compounds, so one that has been made can seem unstable, most of all where that element is among its competing phases.", "r²SCAN can give a metal moments that are too large, or that the real one lacks, and can choose the wrong order."], "structure": {"cell": {"a": 5.004, "c": 24.53}, "sites": [["Y", "3a", 0, 0, 0], ["Y", "3a", 0, 0, 0.1284], ["Y", "3a", 0, 0, 0.5083], ["Co", "3a", 0, 0, 0.3123], ["Co", "3a", 0, 0, 0.8157], ["Co", "9b", 0.1622, 0.8378, 0.9014], ["Co", "9b", 0.168, 0.832, 0.3957], ["Al", "3a", 0, 0, 0.6301]], "relaxed_in": "r²SCAN", "starting_structure": "a calculated one from the Alexandria database"}, "values": {"plasma_frequency_eV": 2.62, "rms_fermi_velocity_1e5_m_per_s": 1.96, "resistivity_times_mean_free_path_1e-16_ohm_m2": 16.8, "lowest_plasma_frequency_eV": 2.57, "highest_plasma_frequency_eV": 2.71, "resistivity_times_mean_free_path_along_best_axis_1e-16_ohm_m2": 16.3, "resistivity_times_mean_free_path_along_worst_axis_1e-16_ohm_m2": 18.0, "spin_polarisation_of_current_percent": 38}, "ground_state": {"method": "r²SCAN", "program": "dft", "energy_above_hull_meV_per_atom": 87, "magnetic_order": "ferromagnetic"}, "notes_on_the_results": {"notes": ["The plasma frequency is 2.57 eV in the ab plane and 2.71 along c, with a root mean square of 2.62.", "The resistivity times λ is 16.3 × 10⁻¹⁶ Ω m² in the ab plane and 18.0 along c, with a harmonic mean of 16.8.", "The mean plasma frequency is 2.18 eV for the majority spin and 1.45 eV for the minority spin, which add in squares. In these sums the two spins have 0.30 and 0.71 states per eV and atom, with root-mean-square velocities of 2.99 and 1.30 × 10⁵ m/s. With one relaxation time, the current's spin polarisation is 38%, in favour of the majority spin."]}, "run_times": {"this_property": ["r²SCAN single point with band energies, 8 runs (12 atoms, 512 k-points, spin-polarised): from 55 s (bands at 58 k-points) to 2.5 min (bands at 413 k-points) on 16 vCPUs (Intel Xeon), summing to 14 min.", "BoltzTraP2, band interpolation and Boltzmann transport, 4 runs (12 atoms, 15 bands): from 5 s (132 irreducible k-points) to 8 s (826 irreducible k-points) on 4 vCPUs (Intel Xeon), summing to 25 s.", "Together these used 3.7 vCPU-hours."]}}